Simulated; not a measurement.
{"formula": "ScRuGe2", "space_group": "Pbam", "property": "orbital make-up of the electronic states", "method": {"name": "r²SCAN, with Löwdin's projections of the states", "program": "our DFT code", "known_error": "In our tests on 61 crystals, our DFT code and VASP agreed within 0.05 eV on a centre and 1 point on a share nine times in ten, but another choice of orbitals often changes a share by 10 to 60% of itself, and typically moves a centre by 0.1 eV, or by 0.3 for an early metal's d and 0.7 for a metal's p."}, "notes": ["Our DFT code projects the states on free atoms' orbitals, made orthogonal by Löwdin's method, and our own script averages over energy, so counts and shares are approximate.", "A shell's centre is the mean energy of the middle 80% of its filled states, over all its element's atoms, and its marks are the means around their 10% and 90% points. Its count includes its share of the bonds, so a formally empty shell has one too.", "Energies are from the Fermi level, and states are counted down to −12 eV, or −17 for Sc 3d, Ge 4s and Ge 4p. A shell may have gaps between its marks, so its centre is a mean and needn't be a level. Weight in a distant band can pull a mark far out, and the centre too.", "Densities of states are of both spins, and are converged to about 5%, except beside narrow peaks and in dips. Those at the Fermi level are averaged over about 0.1 eV, so beside a steep edge they take in its tail.", "The rest of the states lies in shells that aren't named, such as most elements' outer s, or in no orbital, as between the atoms. Most metals' empty p shells aren't projected on, so their neighbours' counts and shares take in part of that weight.", "The d shell of Sc is wide enough to take in part of the neighbours' states, so its weight in the filled states and at the Fermi level can be too high."], "values": {"filled_shells": {"Sc 3d": {"electrons_per_atom": 1.9, "centre_eV": -2.25, "lower_mark_eV": -6.8, "upper_mark_eV": -0.4}, "Ru 4d": {"electrons_per_atom": 7.5, "centre_eV": -2.68, "lower_mark_eV": -5.3, "upper_mark_eV": -0.8}, "Ge 4s": {"electrons_per_atom": 1.4, "centre_eV": -9.03, "lower_mark_eV": -11.3, "upper_mark_eV": -4.7}, "Ge 4p": {"electrons_per_atom": 2.8, "centre_eV": -3.47, "lower_mark_eV": -7.2, "upper_mark_eV": -1.0}}, "states_at_the_fermi_level_per_eV_per_atom": 0.43, "mean_states_per_eV_per_atom_in_ranges_from_the_fermi_level": {"−1.5 to 0 eV": 0.58, "−0.3 to 0 eV": 0.5, "0 to 0.3 eV": 0.42, "0 to 1.5 eV": 0.5}, "shares_at_the_fermi_level_percent": {"Ru 4d": 41, "Sc 3d": 28, "Ge 4p": 24, "Ge 4s": 3, "the rest": 4}, "states_at_the_fermi_level_per_eV_per_atom_of_its_element": {"Sc 3d": 0.49, "Ru 4d": 0.71, "Ge 4s": 0.025, "Ge 4p": 0.21}}, "structure": {"cell": {"a": 9.319, "b": 10.372, "c": 8.102}, "sites": [["Sc", "4g", 0.1642, 0.1782, 0], ["Sc", "8i", 0.1779, 0.4496, 0.2443], ["Ru", "4e", 0, 0, 0.2466], ["Ru", "8i", 0.0862, 0.7368, 0.25], ["Ge", "4g", 0.0355, 0.6157, 0], ["Ge", "4g", 0.1328, 0.8963, 0], ["Ge", "4h", 0.0296, 0.6173, 0.5], ["Ge", "4h", 0.1264, 0.8998, 0.5], ["Ge", "8i", 0.1621, 0.1792, 0.3449]], "relaxed_in": "r²SCAN", "starting_structure": "a calculated one from the Materials Project"}, "ground_state": {"method": "r²SCAN", "program": "our DFT code", "energy_above_hull_meV_per_atom": 0, "magnetic_order": "none"}, "notes_on_the_results": {"notes": ["Within 1.5 eV of the Fermi level the density of states, per eV and atom and averaged over about 0.1 eV, is highest (0.76) at −1.05 eV. Within 1.5 eV of the Fermi level it is lowest (0.34) at +0.45 eV."]}, "run_times": {"this_property": ["Our DFT code, r²SCAN single point with density of states (48 atoms, 80 k-points, 392-point k-mesh for the density of states): 8.9 min on 16 vCPUs (AMD EPYC)."]}}